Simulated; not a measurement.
{"formula": "Pd6Au5In", "space_group": "Immm", "property": "optical response and colour of a metal", "method": {"name": "r²SCAN", "program": "dft", "known_error": "In our tests on 21 metals, its reflectance near 633 nm missed the measured one by 4 percentage points in the median, but by 19 to 28 in copper, TiN and AuAl₂, and in an earlier test by 38 in VN."}, "notes": ["The spectrum is that of independent particles, without local fields or spin–orbit coupling. The free electrons' damping isn't calculated, but taken as 0.1 eV. The transitions between bands are smeared by 0.1 eV, and their lifetimes, which would smooth peaks and dips, are left out.", "A reflectance is a flat surface's at normal incidence, and the colour is that of its mirror reflection in daylight. They and ε are means over polarisations. The film is free-standing and has that mean ε, and the sunlight is AM1.5G. The sphere is far smaller than the wavelength, and a value for a range is a mean over photon energy.", "r²SCAN puts the filled d bands of Au too high, so any transitions from them begin too low, in a true metal by some tenths of an eV.", "The lowest plasmon is taken as the first energy at which ε₁ rises through zero with an ε₂ under 2, or under 5 if that zero is sharp."], "values": {"unscreened_plasma_energy_of_free_electrons_eV": 5.9, "least_unscreened_plasma_energy_over_polarisations_eV": 5.62, "polarisation_of_plasmon_and_onset": "none, as they are those of the mean ε", "lowest_plasmon_eV": null, "interband_onset_eV": null, "reflectance_percent": {"450 nm": 54, "550 nm": 60, "633 nm": 63, "650 nm": 63}, "permittivity_at_633_nm": {"ε1": -8.5, "ε2": 18}, "interband_ε2": {"0.5 eV": 30, "0.75 eV": 24, "1 eV": 24, "1.25 eV": 25, "1.5 eV": 26, "2 eV": 17, "3 eV": 9.6, "5 eV": 5.0}, "plasmonic_quality_−ε1/ε2_at_633_nm": 0.48, "colour_CIELAB": {"L*": 82, "a*": 0, "b*": 6, "C*": 6}, "sunlight_absorbed_by_an_opaque_piece_percent": 35, "daylight_through_a_10_nm_film_percent": 27, "width_of_hyperbolic_range_eV": 0.0, "absorption_of_a_small_sphere_in_water_um2_per_um3": {"400 to 700 nm": 20, "700 to 1350 nm": 5.0}, "mean_interband_ε2_from_800_to_2500_nm": 25}, "structure": {"cell": {"a": 4.249, "b": 7.279, "c": 12.693}, "sites": [["Pd", "4g", 0, 0.2555, 0], ["Pd", "8l", 0, 0.2471, 0.3349], ["Au", "2b", 0, 0.5, 0.5], ["Au", "4i", 0, 0, 0.1654], ["Au", "4j", 0.5, 0, 0.3295], ["In", "2c", 0.5, 0.5, 0]], "relaxed_in": "r²SCAN", "starting_structure": "a calculated one from the Alexandria database"}, "ground_state": {"method": "r²SCAN", "program": "dft", "energy_above_hull_meV_per_atom": 1, "magnetic_order": "none"}, "notes_on_the_results": {"notes": ["The free electrons' plasma energy is 5.90 eV (5.9 along a, 6.2 along b and 5.6 along c). The mean ε₁ first rises through zero at 5.12 eV, but with an ε₂ of 5.0 that is too damped to count as a plasmon. With such a loss a zero counts only if its width is under a fifth of its energy, and this one's width is more than that energy. The mean ε has no plasmon up to 24 eV.", "The mean ε₂ of the transitions between bands is already over 1 at 0.3 eV, the lowest energy that is looked at, so no onset is given.", "At 633 nm, depending on the polarisation, it reflects 64% along a, 61% along b and 63% along c, a contrast of 4 points by the unrounded values.", "The absorption of a small sphere of it in water has no strong, clear peak between 0.5 and 5 eV, but rises to 74 μm² per μm³ by 5 eV. The sphere's plasmon needs ε₁ near −3.5 and a small ε₂.", "From 7.33 eV to 8 eV, the highest that is looked at, ε₁ is negative for one polarisation and positive for another, and that is the widest of several such stretches. But to count as hyperbolic it has to be larger in size than ε₂ in both, and no such range is 0.05 eV wide. Within that stretch it comes nearest at 7.76 eV, where ε is −0.29 + 3.8i along a, 0.31 + 4.1i along b and −0.06 + 3.9i along c."]}, "run_times": {"this_property": ["r²SCAN single point with independent-particle optics (12 atoms, 300 k-points, 150-point k-mesh for the optics, 199 bands, k·p interpolation between the k-points): 3.1 min on 4 vCPUs (AMD EPYC)."]}}